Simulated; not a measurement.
{"formula": "ScZr2Ru3", "space_group": "P-3m1", "property": "electric field gradients and quadrupole couplings", "method": {"name": "r²SCAN", "program": "dft", "known_error": "In our tests on 74 crystals, 83 quadrupole couplings of various elements lay typically 10% from the measured ones, and within 25% four times in five, though small ones can be far off."}, "notes": ["The gradients are for atoms at rest. Vzz is the tensor's principal value of largest size. A coupling is the size of eQVzz/h, for the isotope's tabulated quadrupole moment Q (Stone, IAEA, INDC(NDS)-0833, 2021). A site's number counts its element's sites in the structure's order."], "caution": "Some of these results are doubtful; see the notes after them.", "structure": {"cell": {"a": 4.58, "c": 11.212}, "sites": [["Sc", "2d", "1/3", "2/3", 0.1648], ["Zr", "1a", 0, 0, 0], ["Zr", "1b", 0, 0, 0.5], ["Zr", "2d", "1/3", "2/3", 0.6714], ["Ru", "2c", 0, 0, 0.2516], ["Ru", "2d", "1/3", "2/3", 0.4183], ["Ru", "2d", "1/3", "2/3", 0.9169]], "relaxed_in": "r²SCAN", "starting_structure": "a calculated one from the Alexandria database"}, "values": {"sites": {"Sc": {"Vzz_1e21_V_per_m2": 0.05, "asymmetry": 0.0, "Vzz_axis": "along c (towards a neighbouring Ru)", "isotope": "45Sc", "quadrupole_coupling_size_MHz": 0.268, "highest_NQR_line_MHz": 0.057}, "Zr1": {"Vzz_1e21_V_per_m2": 0.56, "asymmetry": 0.0, "isotope": "91Zr", "quadrupole_coupling_size_MHz": 2.38, "highest_NQR_line_MHz": 0.714}, "Zr2": {"Vzz_1e21_V_per_m2": null}, "Zr3": {"Vzz_1e21_V_per_m2": null}, "Ru1": {"Vzz_1e21_V_per_m2": 0.71, "asymmetry": 0.0, "isotope": "101Ru", "quadrupole_coupling_size_MHz": 7.87, "highest_NQR_line_MHz": 2.36}, "Ru2": {"Vzz_1e21_V_per_m2": -1.07, "asymmetry": 0.0, "isotope": "101Ru", "quadrupole_coupling_size_MHz": 11.9, "highest_NQR_line_MHz": 3.56}, "Ru3": {"Vzz_1e21_V_per_m2": 0.65, "asymmetry": 0.0, "isotope": "101Ru", "quadrupole_coupling_size_MHz": 7.18, "highest_NQR_line_MHz": 2.15}}}, "ground_state": {"method": "r²SCAN", "program": "dft", "energy_above_hull_meV_per_atom": 0, "magnetic_order": "none"}, "notes_on_the_results": {"notes": ["In 10²¹ V/m², Vzz comes out as −0.23 (asymmetry 0.00) at Zr2 and −0.26 (asymmetry 0.00) at Zr3. That isn't given as a value, since it changes much with the k-points.", "At Sc, a coarser mesh of k-points changes the gradient by 46%.", "At Zr1, Ru1, Ru2 and Ru3, a coarser mesh of k-points may change the gradient by up to a quarter, or by 0.04 × 10²¹ V/m² where it is small."]}, "run_times": {"this_property": ["r²SCAN single point with electric field gradients (12 atoms, 1,125 k-points): 13 s on 16 vCPUs (AMD EPYC).", "r²SCAN single point with electric field gradients (12 atoms, 605 k-points): 38 s on 4 vCPUs (AMD EPYC).", "Together these used 6.0 vCPU-minutes."]}}